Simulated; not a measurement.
{"formula": "Na3Er3TeS8", "space_group": "R-3m", "property": "refractive index and optical absorption", "method": {"name": "r²SCAN by independent particles, moved to HSE06's gap, without excitons, local fields, phonons or spin–orbit coupling", "program": "our DFT code", "known_error": "We have no test with 4f electrons held in the core, and in our tests on 54 other crystals with direct gaps over 1.2 eV, it missed the refractive index measured below the gap by 3% on average."}, "notes": ["If p, d or f levels of Te form a band edge, spin–orbit coupling mixes them, which can shrink the spread between polarisations. The 4f electrons of Er are held in the core, so every transition from or to them is missing, and the real crystal can absorb light below these onsets.", "The onsets share the error of HSE06's gap. In our tests on six semiconductors with 4f electrons in the core, HSE06's gap was narrower than the measured one, mostly an edge of absorption, by 0.35 eV on average and by up to 0.6.", "Coordinates of k are in the reciprocal axes of the conventional cell.", "The remaining notes are on the crystal's structure and ground state.", "Er is calculated as trivalent, with its 4f electrons held in the core, so their moment and levels are left out. Its PAW file is pslibrary's, regenerated with an added f projector that was set by agreement with VASP.", "The gap in r²SCAN is usually too narrow, but the 4f levels that are left out, above all Pr's and Tb's, can really lie inside a wide gap, and make the real one narrower still.", "The ground state's values with spin–orbit coupling are our DFT code's without it, plus the changes that VASP finds in r²SCAN, since our DFT code can't add it with our PAW files that hold 4f electrons in the core."], "caution": "Some of these results are doubtful; see the notes after them.", "values": {"refractive_index_at_long_wavelengths": 2.52, "electronic_permittivity": 6.35, "refractive_index_at_589_nm": 2.81, "refractive_index_at_589_nm_by_polarisation": {"across c": 2.94, "along c": 2.51}, "birefringence_at_long_wavelengths": 0.262, "birefringence_at_589_nm": 0.428, "abbe_number": null, "onset_of_direct_absorption_at_1_per_μm_eV": 2.66, "onset_above_band_gap_eV": 0.24, "onset_of_direct_absorption_at_10_per_μm_eV": 2.75, "direct_absorption_at_589_nm_per_μm": 0, "efficiency_of_an_ideal_solar_cell_0.5_μm_thick_by_direct_absorption_percent": 8.5}, "structure": {"cell": {"a": 7.838, "c": 19.924}, "sites": [["Na", "9d", 0.5, 0, 0.5], ["Er", "9e", 0.5, 0, 0], ["Te", "3a", 0, 0, 0], ["S", "6c", 0, 0, 0.2584], ["S", "18h", 0.1638, 0.8362, 0.0742]], "relaxed_in": "r²SCAN", "starting_structure": "a calculated one from the Alexandria database"}, "ground_state": {"method": "r²SCAN", "program": "our DFT code", "energy_above_hull_meV_per_atom": 17, "magnetic_order_without_4f_moments": "none"}, "notes_on_the_results": {"notes": ["Every transition is moved up by 0.38 eV, which makes the least direct gap 2.66 eV, as in HSE06. The band gap in HSE06 is 2.42 eV, and without phonons nothing is absorbed between the two.", "The transition across r²SCAN's least direct gap, at the zone-boundary point k = (0.5, 0, 0.5), is allowed: its Kane energy 2|p|²/m is 2.63 eV, as a mean over polarisations (3.9 across c and 0.03 along c).", "Some polarisation reaches 1 per μm at 2.66 eV, and at 2.86 eV all of them do, a spread of 0.20 eV. By axis, it is first reached at 2.66 eV across c and 2.86 eV along c.", "Up to 10 eV, the mean ε₂, smoothed by 0.1 eV, has peaks of 5.9 at 3.0 eV, 6.0 at 3.6 eV, 9.0 at 4.6 eV and 7.4 at 7.5 eV.", "The mean index rises by 0.4064 from 656 to 486 nm, for an Abbe number of 4.5, which doesn't count, since the crystal absorbs at or near those wavelengths.", "Sunlight (AM1.5G) offers 7.2 mA/cm² above the band gap of 2.42 eV, of which a film 500 nm thick on a mirror, with no reflection at its front, absorbs 4.4 by direct transitions. With only the radiative loss of a perfect absorber with that gap, a film's efficiency would be 8.5%.", "Spin–orbit coupling, which is left out, narrows the least direct gap by an estimated 0.06 eV, and may move the onsets by as much."]}, "run_times": {"this_property": ["Our DFT code, HSE06 single point with band energies (15 atoms, 3×3×3 k-mesh, bands at 4 k-points): 1.8 min on 16 vCPUs (Intel Xeon).", "Our DFT code, r²SCAN single point with independent-particle optics (15 atoms, 4×4×4 k-mesh, 143 bands, k·p interpolation between the k-points): 31 s on 4 vCPUs (AMD EPYC).", "Our DFT code, r²SCAN single point with independent-particle optics (15 atoms, 4×4×4 k-mesh, 1 k-point for the optics, 41 empty bands): 10 s on 4 vCPUs (AMD EPYC).", "Together these used 31 vCPU-minutes."]}}